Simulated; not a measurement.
{"formula": "BaGa4Se7", "space_group": "Pc", "property": "an insulator's band gap by Slater's half-occupation idea, a semilocal stand-in for GW", "method": {"name": "the DFT-1/2 method, starting from the crystal as relaxed in r²SCAN+rVV10", "program": "VASP 6.6.1; Quantum ESPRESSO 7.5 for the free atoms' tabulated potentials", "run_in": "PBEsol-1/2", "in_general": "Ferreira, Marques and Teles's method (2008) adds to PBEsol the change in an atom's potential on losing half an electron, cut off to give the widest gap. It is self-consistent, without spin–orbit coupling. Against Tran and Blaha's measured gaps (2017), ours average 0.3 eV too wide for 32 semiconductors (at worst 1.0), and too narrow for five wide-gap oxides (0.5), seven wide-gap halides (1.0), and copper(I) oxide and halides (0.9). Quantum ESPRESSO's atomic code gives that change in the potential, and VASP the levels. Our own scripts trim the change, add it to the PAW data, choose the shells and radii, and find the band edges.", "caveats": ["Its base functional and its rule for d shells were kept here partly because the alternatives overshot measured gaps further, and this crystal may have been among those compared."]}, "values": {"band_gap_in_PBEsol-1/2_in_eV": 2.63, "excess_of_the_least_direct_gap_over_the_band_gap_in_PBEsol-1/2_in_eV": 0}, "structure": {"cell": {"a": 7.648, "b": 6.523, "c": 14.711, "beta": 121.09}, "sites": [["Ba", "2a", 0, 0.1457, 0], ["Ga", "2a", 0.0737, 0.3431, 0.3194], ["Ga", "2a", 0.3287, 0.1359, 0.8219], ["Ga", "2a", 0.558, 0.3351, 0.3059], ["Ga", "2a", 0.5669, 0.4896, 0.0471], ["Se", "2a", 0.2387, 0.3928, 0.5048], ["Se", "2a", 0.2366, 0.481, 0.7373], ["Se", "2a", 0.4673, 0.0097, 0.2231], ["Se", "2a", 0.5622, 0.1339, 0.0082], ["Se", "2a", 0.7492, 0.4696, 0.7429], ["Se", "2a", 0.7826, 0.3514, 0.4929], ["Se", "2a", 0.9968, 0.0041, 0.7672]], "relaxed_in": "r²SCAN+rVV10", "starting_structure": "a measured one from the Crystallography Open Database"}, "notes_on_the_results": {"notes": ["Band gap in PBEsol-1/2, by VASP, on the structure that r²SCAN+rVV10 gave: 2.63 eV, direct, at Γ.", "In plain PBEsol, the valence top's projection on the atoms' orbitals is 90% Se p. Half an electron was taken from Se 4p.", "The radius was scanned on a coarser k-mesh, where plain PBEsol gives a gap of 1.54 eV. With Se 4p's potential cut off at 1.66, 1.94 and 2.27 Å, the gap is 2.49, 2.62 and 2.33 eV, so 1.88 Å was taken, at the peak of a curve through those.", "With the correction, the projection is 90% Se p at the valence top, and 48% Ga s, 22% Se s and 21% Se p at the conduction bottom.", "Band gap in r²SCAN+rVV10 itself, by our DFT code in the ground state: 2.12 eV, direct, at Γ."]}, "run_times": {"this_calculation": ["VASP, PBEsol-1/2 ground state and band-edge search, with the coarser runs that choose the correction (24 atoms, 18 k-points): 11 min on 16 vCPUs (AMD EPYC)."]}}